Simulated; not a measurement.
{"material": "amorphous SiO₂/largely crystalline HfO₂ with an oxide layer of 50% Be and 50% V, at 10.9×10¹⁴ cations/cm²", "family": "thinner and thicker dipole layers between amorphous silica and largely crystalline hafnia", "design": {"dopant": "V", "codopant": "Be", "share": 50, "cations": 12}, "added_cations_1e14_per_cm2": {"Be": 5.44, "V": 5.44}, "method": "Learned potentials made this structure. NEP89 quenched the two films, and PET-MAD relaxed them, and then, with every mass set to 25 u, melted the middle of the stack at 5000 K, held it at 3200 K for 4.5 ps, cooled it to 1400 K in 9 ps and then to 100 K, and relaxed it. r²SCAN at 500 eV (PAW, Γ point, dipole correction) then relaxed it for up to 12 steps, towards 0.12 eV/Å. Atoms tagged 0 stayed where the potentials put them, and those tagged 2 moved as one body. The undoped stacks' and crystalline oxides' values were calculated beforehand in the DFT code, with the same PAW files. A threshold shift is the vacuum step of a blank, which is the same stack with a layer of HfO₂, less this stack's. The blank's layer has as many cations as this one. What HSE06 adds to the blank is taken from a blank with eight. No cell was tested for whether bonds still join the silica to the hafnia.", "check_against_measurements": "At this dose the method failed its check. With La, Al and Y, mean shifts from the blank were 0.37 V off, where predicting no shift gives 0.29, though the three came out in the measured order. From the stack with no layer, which wasn't the check's zero, they were 0.20 V off. The measured values were interpolated or scaled from other doses, and the other elements and quantities are unchecked at this one. No measured shift was compared for Be. No measured shift was compared for V.", "limits": "There is no silicon channel, gate metal or fixed charge, and the layer was put at the interface by hand. The potentials have no explicit long-range electrostatics. PET-MAD's energies favour large dipoles more than r²SCAN's do, so it probably exaggerates differences between layers. The slab's free faces can set its gap. The melt's height is fixed by an assumed volume for each oxide, which the added thickness mostly repeats.", "note": "This is one small glass. Its step scatters from glass to glass by 0.6 to 1.2 V, depending on the layer, so only the mean of many is a prediction. A state's shares are as the DFT code divides it among the atoms, and another division would give other shares.", "zero_of_the_shifts": "The blank only adds HfO₂ to HfO₂, which should shift nothing, yet its vacuum step lies 0.41 ± 0.05 V from that of the stack with no layer, for an unknown cause. So the zero of these shifts is unsure by about that much, and those from the blank were mostly more negative than the measured ones. This layer's mean shift is negative from the blank and positive from the stack with no layer, so the calculation doesn't show which way it moves a threshold.", "threshold_shift_of_all_cells_V": {"mean": -0.042, "standard_error": 0.078, "cells": 124, "mean_from_the_stack_with_no_layer": 0.357}, "left_out_of_the_mean_because": "the gap was under 0.2 eV", "r2SCAN": {"vacuum_step_hafnia_less_silica_eV": 0.588, "slab_gap_eV": 0.047, "highest_filled_state_shares": {"O": 0.95, "Si": 0.0, "Hf": 0.04, "Be": 0.0, "V": 0.0}, "lowest_empty_state_shares": {"O": 0.26, "Si": 0.03, "Hf": 0.0, "Be": 0.0, "V": 0.71}, "threshold_shift_V": -2.526, "largest_force_left_eV_per_angstrom": 0.115, "dopants": {"Be": {"effective_coordination_number": 3.32, "oxygen_bond_angstrom": 1.598, "share_of_its_oxygens_on_Si": 0.35, "share_of_its_oxygens_on_Hf": 0.5}, "V": {"effective_coordination_number": 3.84, "oxygen_bond_angstrom": 1.715, "share_of_its_oxygens_on_Si": 0.22, "share_of_its_oxygens_on_Hf": 0.43}}, "Si_O_Si_bridges": 40, "oxygens_on_one_Si": 16, "O_O_bonds": 0}, "structure_from_the_learned_potentials": {"cell_angstrom": [10.5, 10.5, 30.0], "elements": "O O Si O O O O Si O O O Si O O O Si O Si Si O O O O O O O Si O Si Si O O O Si O O Si O Si O Si O O O O Si O O Si O Si O O O O Si O O Si O O Si Si O O Si Si O Si Si O O O Hf O Hf O Hf Hf Hf Hf Hf O O O O O Hf O O O O O O O Hf O Hf O Hf O Hf O O Hf O Hf O Hf O O O Hf O O O O Hf O O O O O Hf O Hf Hf O O O Hf O Hf O O O O Hf O Hf O O O O O O O Be V V O O O Be Be V V O O O O O Be V Be V O O O O O O O O O Be O", "tags": "011101100111100111110100110110010101000001100110000011000111101100001101111222121222221211121211222122211122121111222122121211211211111122222121111111111111111111111111111111111", "positions_angstrom": [[8.967, 6.445, 8.297], [3.234, 0.724, 16.648], [0.796, 0.369, 11.944], [5.005, 6.784, 9.87], [9.405, 0.626, 8.183], [8.164, 8.638, 12.777], [9.35, 4.889, 10.459], [9.169, 3.607, 6.428], [5.308, 5.463, 5.47], [2.027, 6.628, 13.641], [5.429, 8.903, 16.541], [7.616, 7.296, 12.006], [3.537, 7.803, 11.817], [7.286, 8.563, 8.061], [1.901, 3.538, 7.71], [0.698, 8.37, 17.356], [0.385, 0.37, 10.376], [2.035, 4.373, 9.074], [9.621, 10.335, 9.544], [2.821, 9.443, 9.784], [4.008, 9.13, 7.55], [3.622, 4.717, 9.261], [6.119, 5.39, 7.902], [0.86, 5.498, 8.971], [4.545, 10.304, 11.511], [7.23, 0.951, 12.986], [3.455, 10.267, 8.546], [7.93, 3.358, 11.986], [3.249, 9.359, 11.329], [6.698, 5.622, 6.35], [3.082, 10.198, 5.388], [8.378, 10.481, 10.656], [2.336, 0.606, 7.722], [5.855, 8.58, 18.058], [7.866, 4.524, 6.003], [1.568, 3.559, 10.388], [9.377, 0.523, 6.556], [7.292, 7.122, 5.995], [1.704, 3.716, 6.108], [3.676, 7.601, 5.254], [1.979, 0.696, 6.127], [1.922, 9.739, 12.184], [6.038, 7.436, 12.245], [3.804, 6.419, 7.434], [4.608, 0.813, 9.068], [2.252, 2.908, 11.676], [6.119, 1.918, 10.944], [8.884, 2.026, 6.104], [8.414, 7.812, 8.972], [9.402, 3.874, 8.014], [4.685, 5.792, 8.625], [0.396, 0.261, 5.979], [1.29, 1.815, 12.352], [9.759, 8.762, 17.866], [2.661, 4.949, 5.545], [9.754, 5.168, 8.918], [0.123, 4.007, 5.746], [9.432, 4.814, 15.881], [6.682, 2.448, 12.39], [4.609, 5.303, 12.093], [7.847, 7.473, 10.428], [7.172, 8.71, 6.427], [8.998, 4.568, 12.011], [3.557, 2.165, 11.133], [8.358, 9.813, 6.058], [4.127, 9.036, 5.933], [3.829, 6.07, 5.852], [2.122, 2.226, 5.551], [4.812, 6.725, 11.481], [4.736, 1.199, 10.648], [5.762, 9.239, 5.761], [9.711, 8.769, 9.19], [0.902, 1.724, 15.303], [10.23, 3.159, 14.815], [0.377, 9.056, 21.156], [3.842, 9.419, 23.211], [0.34, 5.538, 24.691], [2.089, 1.582, 24.314], [2.183, 8.681, 20.419], [7.337, 4.175, 23.221], [5.573, 6.168, 20.504], [2.09, 6.834, 24.319], [9.08, 5.585, 22.739], [7.342, 7.983, 24.746], [9.078, 0.334, 22.728], [0.34, 7.98, 24.741], [7.441, 8.742, 18.308], [0.339, 4.172, 23.216], [8.153, 10.035, 15.986], [5.181, 1.919, 18.57], [6.919, 1.678, 20.657], [5.592, 8.304, 22.93], [5.411, 4.717, 19.038], [2.089, 5.584, 22.735], [7.427, 6.894, 20.533], [8.83, 8.601, 19.917], [7.337, 2.73, 24.743], [7.339, 9.421, 23.211], [9.086, 3.058, 22.927], [8.978, 5.343, 20.36], [9.089, 8.304, 22.927], [0.338, 9.42, 23.212], [7.334, 0.288, 24.685], [5.064, 9.644, 18.946], [3.511, 9.094, 16.099], [2.055, 3.134, 19.65], [9.085, 1.584, 24.313], [5.588, 3.058, 22.929], [2.221, 1.397, 20.837], [5.591, 5.587, 22.737], [3.875, 9.512, 21.219], [3.424, 7.079, 16.585], [4.598, 5.476, 17.28], [8.311, 5.431, 18.328], [3.841, 0.285, 24.684], [2.091, 3.055, 22.924], [0.34, 2.728, 24.736], [8.989, 1.469, 20.8], [5.587, 0.335, 22.725], [3.84, 7.979, 24.741], [7.061, 4.375, 21.056], [2.09, 8.305, 22.927], [3.452, 6.889, 20.633], [5.591, 6.834, 24.324], [7.235, 9.491, 21.109], [5.548, 3.097, 20.282], [5.587, 1.581, 24.314], [1.856, 8.04, 18.513], [4.239, 1.699, 20.95], [0.331, 0.287, 24.684], [5.57, 0.065, 20.604], [9.34, 3.182, 19.6], [2.302, 5.161, 20.4], [5.852, 1.43, 15.958], [3.506, 8.884, 14.226], [2.126, 10.482, 19.58], [7.336, 5.538, 24.701], [9.088, 6.835, 24.323], [3.836, 2.727, 24.743], [3.84, 4.171, 23.218], [2.087, 0.332, 22.731], [9.972, 6.944, 19.916], [3.839, 5.537, 24.693], [4.02, 4.347, 21.125], [0.401, 4.742, 21.063], [0.679, 1.642, 17.83], [4.098, 5.076, 14.667], [8.403, 8.798, 16.992], [2.475, 5.098, 14.18], [0.451, 2.988, 18.772], [9.961, 0.134, 12.848], [1.399, 9.525, 16.435], [8.24, 7.295, 16.305], [2.939, 7.818, 13.398], [0.354, 5.335, 16.522], [8.338, 10.3, 12.381], [4.552, 1.886, 16.994], [8.281, 5.95, 12.564], [2.526, 3.912, 12.898], [0.473, 4.342, 17.818], [10.166, 4.084, 12.992], [6.412, 5.281, 16.347], [4.866, 4.449, 13.351], [8.052, 5.689, 16.699], [1.441, 0.875, 16.495], [7.678, 1.164, 16.109], [8.52, 2.218, 14.945], [1.372, 4.609, 15.381], [0.366, 1.829, 21.255], [2.779, 5.488, 18.432], [9.234, 0.038, 19.655], [0.8, 6.825, 16.771], [5.632, 3.149, 13.324], [4.094, 3.478, 16.762], [5.399, 7.074, 18.525], [2.261, 6.71, 17.63], [8.04, 1.69, 17.558]]}, "structure_after_r2SCAN": {"cell_angstrom": [10.5, 10.5, 30.0], "elements": "O O Si O O O O Si O O O Si O O O Si O Si Si O O O O O O O Si O Si Si O O O Si O O Si O Si O Si O O O O Si O O Si O Si O O O O Si O O Si O O Si Si O O Si Si O Si Si O O O Hf O Hf O Hf Hf Hf Hf Hf O O O O O Hf O O O O O O O Hf O Hf O Hf O Hf O O Hf O Hf O Hf O O O Hf O O O O Hf O O O O O Hf O Hf Hf O O O Hf O Hf O O O O Hf O Hf O O O O O O O Be V V O O O Be Be V V O O O O O Be V Be V O O O O O O O O O Be O", "tags": "011101100111100111110100110110010101000001100110000011000111101100001101111222121222221211121211222122211122121111222122121211211211111122222121111111111111111111111111111111111", "positions_angstrom": [[8.967, 6.445, 8.297], [3.318, 0.923, 16.604], [0.816, 0.382, 11.937], [4.997, 6.825, 9.829], [9.405, 0.626, 8.183], [8.215, 8.61, 12.777], [9.356, 4.892, 10.451], [9.169, 3.607, 6.428], [5.308, 5.463, 5.47], [2.07, 6.684, 13.674], [5.54, 9.079, 16.455], [7.615, 7.289, 12.004], [3.544, 7.798, 11.795], [7.286, 8.563, 8.061], [1.901, 3.538, 7.71], [0.843, 8.456, 17.307], [0.399, 0.384, 10.364], [2.034, 4.37, 9.082], [9.624, 10.341, 9.558], [2.833, 9.444, 9.785], [4.008, 9.13, 7.55], [3.624, 4.717, 9.246], [6.119, 5.39, 7.902], [0.86, 5.498, 8.971], [4.522, 10.325, 11.514], [7.237, 0.942, 12.99], [3.455, 10.267, 8.546], [8.01, 3.306, 11.944], [3.246, 9.355, 11.342], [6.698, 5.622, 6.35], [3.082, 10.198, 5.388], [8.401, 10.468, 10.698], [2.336, 0.606, 7.722], [5.991, 8.751, 17.966], [7.866, 4.524, 6.003], [1.588, 3.554, 10.395], [9.377, 0.523, 6.556], [7.292, 7.122, 5.995], [1.704, 3.716, 6.108], [3.676, 7.601, 5.254], [1.979, 0.696, 6.127], [1.893, 9.708, 12.161], [6.039, 7.464, 12.213], [3.804, 6.419, 7.434], [4.608, 0.813, 9.068], [2.298, 2.938, 11.697], [6.155, 1.89, 10.937], [8.884, 2.026, 6.104], [8.414, 7.812, 8.972], [9.402, 3.874, 8.014], [4.685, 5.792, 8.625], [0.396, 0.261, 5.979], [1.357, 1.808, 12.342], [9.904, 8.865, 17.796], [2.661, 4.949, 5.545], [9.754, 5.168, 8.918], [0.123, 4.007, 5.746], [9.606, 4.886, 15.978], [6.732, 2.452, 12.368], [4.659, 5.29, 11.985], [7.85, 7.475, 10.424], [7.172, 8.71, 6.427], [9.022, 4.564, 12.007], [3.614, 2.228, 11.125], [8.358, 9.813, 6.058], [4.127, 9.036, 5.933], [3.829, 6.07, 5.852], [2.122, 2.226, 5.551], [4.82, 6.744, 11.445], [4.748, 1.209, 10.651], [5.762, 9.239, 5.761], [9.707, 8.779, 9.178], [0.967, 1.858, 15.351], [10.299, 3.281, 14.857], [0.536, 9.282, 21.064], [3.993, 9.618, 23.13], [0.492, 5.737, 24.61], [2.24, 1.781, 24.234], [2.34, 8.833, 20.342], [7.489, 4.374, 23.14], [5.715, 6.348, 20.449], [2.242, 7.034, 24.238], [9.232, 5.784, 22.658], [7.494, 8.182, 24.665], [9.229, 0.533, 22.647], [0.491, 8.18, 24.661], [7.582, 8.87, 18.191], [0.491, 4.371, 23.136], [8.291, 10.157, 15.882], [5.305, 2.087, 18.49], [7.058, 1.87, 20.546], [5.744, 8.504, 22.849], [5.595, 4.893, 18.942], [2.24, 5.783, 22.655], [7.564, 7.096, 20.466], [8.96, 8.74, 19.827], [7.489, 2.929, 24.663], [7.491, 9.62, 23.13], [9.238, 3.258, 22.846], [9.117, 5.493, 20.293], [9.24, 8.504, 22.846], [0.49, 9.619, 23.132], [7.486, 0.487, 24.604], [5.242, 9.824, 18.874], [3.618, 9.251, 16.009], [2.346, 3.303, 19.643], [9.237, 1.783, 24.232], [5.74, 3.257, 22.849], [2.436, 1.511, 20.734], [5.743, 5.786, 22.657], [4.013, 9.729, 21.136], [3.568, 7.25, 16.496], [4.776, 5.653, 17.229], [8.403, 5.691, 18.281], [3.993, 0.484, 24.603], [2.243, 3.254, 22.844], [0.492, 2.927, 24.656], [9.081, 1.58, 20.714], [5.738, 0.534, 22.645], [3.992, 8.178, 24.661], [7.189, 4.588, 20.983], [2.242, 8.504, 22.846], [3.599, 7.068, 20.547], [5.743, 7.033, 24.243], [7.402, 9.704, 21.029], [5.701, 3.3, 20.2], [5.739, 1.78, 24.233], [1.982, 8.129, 18.478], [4.416, 1.897, 20.87], [0.483, 0.486, 24.603], [5.728, 0.248, 20.531], [9.33, 3.364, 19.59], [2.453, 5.311, 20.294], [5.971, 1.529, 15.891], [3.601, 8.99, 14.127], [2.333, 10.616, 19.452], [7.488, 5.737, 24.62], [9.24, 7.034, 24.242], [3.988, 2.926, 24.663], [3.991, 4.37, 23.137], [2.238, 0.531, 22.65], [10.133, 7.106, 19.904], [3.991, 5.736, 24.612], [4.211, 4.579, 21.04], [0.552, 4.817, 20.96], [0.838, 1.933, 17.903], [4.204, 5.187, 14.562], [8.562, 8.925, 16.902], [2.553, 5.156, 14.202], [0.58, 3.166, 18.992], [9.978, 0.158, 12.846], [1.557, 9.602, 16.397], [8.43, 7.443, 16.167], [2.986, 7.863, 13.423], [0.508, 5.405, 16.69], [8.357, 10.288, 12.429], [4.682, 2.049, 16.923], [8.242, 5.92, 12.538], [2.552, 3.959, 12.901], [0.596, 4.619, 18.099], [10.21, 4.157, 12.991], [6.58, 5.446, 16.239], [4.926, 4.494, 13.28], [8.2, 5.862, 16.64], [1.606, 1.142, 16.57], [7.79, 1.278, 16.035], [8.588, 2.343, 14.84], [1.548, 4.66, 15.47], [0.528, 2.052, 20.813], [2.996, 5.639, 18.337], [9.326, 0.191, 19.524], [0.958, 6.912, 16.73], [5.697, 3.195, 13.282], [4.286, 3.648, 16.654], [5.529, 7.254, 18.444], [2.438, 6.85, 17.555], [8.168, 1.816, 17.473]]}, "run_times": ["melt and quench of 2 cells with the learned potential PET-MAD, 64 runs (177 atoms): 2,160 to 5,797 s each on 4 vCPUs (AMD EPYC, Intel Xeon).", "r²SCAN relaxation, 128 runs (177 atoms): 133 to 955 s each on 16 vCPUs (AMD EPYC, Intel Xeon).", "HSE06 single point, 4 runs (177 atoms): 702 to 1,275 s each on 16 vCPUs (AMD EPYC, Intel Xeon)."]}